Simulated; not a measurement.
{"formula": "Ti4GaP", "space_group": "P4/mcc", "property": "relaxed structure and formation energy", "method": {"name": "r²SCAN", "program": "dft", "known_error": "On alloys and other crystals with few anions or none in our tests, it missed measured formation enthalpies by 0.05 eV per atom and volumes by 1.5% on average. Its competing phases and elements may have used any of our builds. Put on one zero, their energies agreed within 0.13 meV per atom in nine of ten, but about one magnetic run in fifty ended in another state."}, "notes": ["A learned potential took the relaxation's first steps, and DFT finished it. No distortion of lower symmetry was looked for, except any that an order of spins or orbitals brings, so the crystal may be unstable against one.", "The hull is built from a list of measured and predicted phases of these elements, in the same method. Most of those were relaxed by a learned potential and then loosely by DFT, which in a few left the potential's cell as it was.", "In our tests the cohesive energies of 22 transition metals missed by 0.4 eV per atom on average, and a compound carries its elements' errors in proportion.", "The states at the Fermi level are averaged over about 0.1 eV.", "Our list of phases has no other structure of this formula, so none was compared."], "structure": {"cell": {"a": 6.091, "c": 4.989}, "sites": [["Ti", "8m", 0.1616, 0.3547, 0], ["Ga", "2a", 0, 0, 0.25], ["P", "2c", 0.5, 0.5, 0.25]], "relaxed_in": "r²SCAN", "before_relaxation": {"source": "a calculated one from the Alexandria database", "space_group": "P4/mcc", "cell": {"a": 6.114, "c": 5.001}, "sites": [["Ti", "8m", 0.162, 0.3556, 0], ["Ga", "2a", 0, 0, 0.25], ["P", "2c", 0.5, 0.5, 0.25]]}}, "values": {"formation_energy_eV_per_atom": -0.734, "energy_above_hull_meV_per_atom": 86, "cohesive_energy_eV_per_atom": 4.89, "band_gap_eV": 0.0, "states_at_fermi_level_per_eV_per_atom": 0.47, "unenhanced_sommerfeld_coefficient_mJ_per_K2_per_mol_of_atoms": 1.11, "density_g_per_cm3": 5.24, "volume_Å3_per_atom": 15.43, "magnetic_order": "none", "dimensions_of_bonding": 3, "is_polar": false, "nearest_neighbours_Å": {"Ga–Ga": 2.49, "P–P": 2.49, "Ti–P": 2.57}, "neighbours": {"Ti": "2 P at 2.57 Å, 11 Ti (1 at 2.65 and 10 at 3.00 to 3.36 Å) and 2 Ga at 2.68 Å", "Ga": "2 Ga at 2.49 Å and 8 Ti at 2.68 Å", "P": "2 P at 2.49 Å and 8 Ti at 2.57 Å"}, "lowest_mixture_of_other_formulas": [{"formula": "Ti5Ga3", "space_group": "I4/mcm", "share_of_atoms": 0.444, "formation_energy_eV_per_atom": -0.507, "structure_is_from": "the Materials Project"}, {"formula": "Ti2P", "space_group": "Pnma", "share_of_atoms": 0.333, "formation_energy_eV_per_atom": -1.165, "structure_is_from": "OQMD"}, {"formula": "Ti3P", "space_group": "P4_2/n", "share_of_atoms": 0.222, "formation_energy_eV_per_atom": -0.927, "structure_is_from": "the Materials Project"}], "energy_above_that_mixture_meV_per_atom": 86}, "notes_on_the_results": {"notes": ["The formation energy is relative to ω-Ti (lower in r²SCAN than its usual form), α-Ga and black P (measured enthalpies usually start from red P or else from white P, which lies higher).", "No lower state came from starting with parallel spins."]}, "run_times": {"relaxation_and_ground_state": ["The learned potential PET-MAD, first guess at the structure, which DFT may not use (12 atoms): 7 s on 4 vCPUs (AMD EPYC).", "r²SCAN single point, 5 runs (12 atoms): from 8 s (160 k-points, light settings) to 16 s (448 k-points) on 4 vCPUs (Intel Xeon), summing to 64 s.", "r²SCAN relaxation, 2 runs (12 atoms): 7 s (200 k-points, 5 steps) and 15 s (448 k-points, 4 steps) on 16 vCPUs (Intel Xeon).", "r²SCAN single point with band energies (12 atoms, 250 k-points, bands at 138 k-points): 15 s on 16 vCPUs (Intel Xeon).", "Together these used 15 vCPU-minutes."]}}